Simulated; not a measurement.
{"formula": "Pt3B", "space_group": "P222_1", "property": "optical response and colour of a metal", "method": {"name": "r²SCAN", "program": "dft", "known_error": "In our tests on 21 metals, its reflectance near 633 nm missed the measured one by 4 percentage points in the median, but by 19 to 28 in copper, TiN and AuAl₂, and in an earlier test by 38 in VN."}, "notes": ["The spectrum is that of independent particles, without local fields or spin–orbit coupling. The free electrons' damping isn't calculated, but taken as 0.1 eV. The transitions between bands are smeared by 0.1 eV, and their lifetimes, which would smooth peaks and dips, are left out.", "A reflectance is a flat surface's at normal incidence, and the colour is that of its mirror reflection in daylight. They and ε are means over polarisations. The film is free-standing and has that mean ε, and the sunlight is AM1.5G. The sphere is far smaller than the wavelength, and a value for a range is a mean over photon energy.", "The lowest plasmon is taken as the first energy at which ε₁ rises through zero with an ε₂ under 2, or under 5 if that zero is sharp. The strongest peak of energy loss can lie far higher. Over 8 eV ε₁ often grazes zero, so the plasmon can be many eV wide, and another zero could have counted. Its energy hasn't been tested against measurement."], "structure": {"cell": {"a": 3.828, "b": 7.262, "c": 3.966}, "sites": [["Pt", "2a", 0.2617, 0, 0], ["Pt", "2c", 0, 0.3475, 0.25], ["Pt", "2d", 0.5, 0.6475, 0.25], ["B", "2c", 0, 0.7833, 0.25]], "relaxed_in": "r²SCAN", "starting_structure": "a guess, made by putting other elements into another crystal's structure, and relaxing or resizing it with learned potentials"}, "values": {"unscreened_plasma_energy_of_free_electrons_eV": 5.6, "least_unscreened_plasma_energy_over_polarisations_eV": 3.81, "polarisation_of_plasmon_and_onset": "along c", "lowest_plasmon_eV": 22.8, "interband_onset_eV": null, "reflectance_percent": {"450 nm": 52, "550 nm": 57, "633 nm": 60, "650 nm": 60}, "permittivity_at_633_nm": {"ε1": -5.1, "ε2": 21}, "interband_ε2": {"0.5 eV": 77, "0.75 eV": 48, "1 eV": 32, "1.25 eV": 29, "1.5 eV": 25, "2 eV": 20, "3 eV": 13, "5 eV": 9.2}, "plasmonic_quality_−ε1/ε2_at_633_nm": 0.24, "colour_CIELAB": {"L*": 80, "a*": 1, "b*": 4, "C*": 4}, "sunlight_absorbed_by_an_opaque_piece_percent": 36, "daylight_through_a_10_nm_film_percent": 24, "width_of_hyperbolic_range_eV": 0.0, "absorption_of_a_small_sphere_in_water_um2_per_um3": {"400 to 700 nm": 16, "700 to 1350 nm": 4.6}, "mean_interband_ε2_from_800_to_2500_nm": 38}, "ground_state": {"method": "r²SCAN", "program": "dft", "energy_above_hull_meV_per_atom": 0, "magnetic_order": "none"}, "notes_on_the_results": {"notes": ["The DFT code found the electrons' ground state again for the spectrum, with its own PAW datasets, at the structure that an earlier build had relaxed. The spectrum's ε₁ includes, at each photon energy, the part from the empty bands above those that are summed, and from the atoms' cores where their datasets allow that.", "The free electrons' plasma energy is 5.60 eV (5.9 along a, 3.8 along b and 6.7 along c). The plasmon is given for light polarised along c, where the crystal conducts best. That polarisation's ε₁ first rises through zero at 3.96 eV, but with an ε₂ of 10 that is too damped to count as a plasmon. The lowest zero that is sharp, or has little loss, is the plasmon at 22.80 eV.", "For light polarised along c, the ε₂ of the transitions between bands is already over 1 at 0.3 eV, the lowest energy that is looked at, so no onset is given. A clear window, in which it stays under 1 just above the plasmon, is looked for only where the plasmon lies under 5 eV.", "The absorption of a small sphere of it in water has no strong, clear peak between 0.5 and 5 eV, but rises to 54 μm² per μm³ by 5 eV. The sphere's plasmon needs ε₁ near −3.5 and a small ε₂.", "From 6.49 eV to 7.29 eV, ε₁ is negative for one polarisation and positive for another, and that is the widest of several such stretches. But to count as hyperbolic it has to be larger in size than ε₂ in both, and no such range is 0.05 eV wide. Within that stretch it comes nearest at 7.04 eV, where ε is −1.4 + 4.9i along a, 0.54 + 6.1i along b and −0.52 + 5.0i along c.", "ε₁ only grazes zero at the plasmon of 22.80 eV, so a small change in ε₁ would remove that crossing. At energies just above the plasmon it stays under 0.03, and it turns negative again at 23.27 eV. Its widest positive stretch after that is from 23.57 eV to the spectrum's end, at 24.00 eV."]}, "run_times": {"this_property": ["r²SCAN single point with independent-particle optics (8 atoms, 540 k-points, 66 empty bands, k·p interpolation between 270 of the k-points): 29 s on 16 vCPUs (Intel Xeon)."]}}